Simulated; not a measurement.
{"formula": "CsP4H7", "space_group": "P1", "property": "band gap", "method": {"name": "HSE06, without phonons or spin–orbit coupling, but for the values that name the coupling", "program": "dft", "known_error": "In our tests on 150 semiconductors to which it gave 1 to 4 eV, HSE06 missed the measured gap by 0.3 eV on average, and was up to about 1 eV too narrow in ionic ones."}, "notes": ["HSE06's band edges were sought on its k-mesh, at points where the ground state's bands lie at or near their edges, and where its own levels pointed to a narrower gap. So a place that symmetry doesn't fix is usually taken from those bands, and is only rough.", "Coordinates of k are in the reciprocal axes of the conventional cell."], "structure": {"cell": {"a": 5.982, "b": 6.153, "c": 7.01, "alpha": 111.19, "beta": 96.48, "gamma": 113.25}, "sites": [["Cs", "1a", 0, 0, 0], ["P", "1a", 0.2848, 0.2073, 0.5927], ["P", "1a", 0.2779, 0.5678, 0.7899], ["P", "1a", 0.6261, 0.7619, 0.4448], ["P", "1a", 0.7401, 0.4873, 0.2299], ["H", "1a", 0.0702, 0.4753, 0.8737], ["H", "1a", 0.129, 0.6067, 0.6436], ["H", "1a", 0.364, 0.6434, 0.3317], ["H", "1a", 0.5553, 0.3246, 0.6743], ["H", "1a", 0.5471, 0.3715, 0.0317], ["H", "1a", 0.6085, 0.2829, 0.2878], ["H", "1a", 0.7057, 0.9451, 0.3572]], "relaxed_in": "r²SCAN", "starting_structure": "a calculated one from the Alexandria database"}, "values": {"band_gap_eV": 2.8, "gap_type": "indirect", "valence_top_at": "zone-boundary point k = (0, 0.5, −0.5)", "conduction_bottom_at": "near k = (−0.22, 0.33, 0.21)", "least_direct_gap_eV": 2.99, "least_direct_gap_at": "near k = (−0.07, 0.41, 0.22)", "band_gap_with_spin_orbit_eV": 2.79}, "ground_state": {"method": "r²SCAN", "program": "dft", "energy_above_hull_meV_per_atom": 40, "band_gap_eV": 2.26, "magnetic_order": "none"}, "notes_on_the_results": {"notes": ["The gap with spin–orbit coupling is HSE06's, less the 0.01 eV that the coupling takes from the gap in r²SCAN on this structure."]}, "run_times": {"this_property": ["HSE06 single point with band energies (12 atoms, 48 k-points, bands at 7 k-points): 19 s on 16 vCPUs (Intel Xeon).", "r²SCAN+SOC single point with band energies (12 atoms, 48 k-points, with a search for the band edges over many further k-points): 21 s on 16 vCPUs (Intel Xeon).", "Together these used 11 vCPU-minutes.", "Of these, the runs added for a study of the band edges with spin–orbit coupling (methods run: r²SCAN+SOC) used 5.6 vCPU-minutes.", "A calculation may also rest on runs that weren't added for it."]}}